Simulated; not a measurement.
{"formula": "Nb2O2(Se2O5)(SeO3)2", "space_group": "Pc", "property": "Bader charges", "method": {"name": "r²SCAN, with Bader's analysis of the density", "program": "our DFT code", "known_error": "In our tests on over 100 crystals, our DFT code's and VASP's mean charges of an element differed by 0.01 e in the median, and by about 0.3 e at most, in perchlorates, where our DFT code's match a calculation with all the electrons."}, "notes": ["Sites are numbered by element in the order of the structure's list, and are given only where an element's atoms differ by 0.05 e or more.", "A Bader charge is not an oxidation state: in a salt it's usually smaller, and in an alloy it also counts how the atoms share the space.", "Our own script averages the atoms' charges, and gives any maximum of the density on a bond between two like atoms of a non-metal or metalloid to those atoms.", "The remaining notes are on the crystal's structure and ground state.", "The gap in r²SCAN is typically 20 to 30% too narrow, by our tests."], "structure": {"cell": {"a": 11.461, "b": 6.724, "c": 7.59, "beta": 108.95}, "sites": [["Nb", "2a", 0, 0.0043, 0], ["Nb", "2a", 0.3496, 0.4932, 0.8893], ["Se", "2a", 0.0126, 0.4442, 0.7393], ["Se", "2a", 0.336, 0.0567, 0.1524], ["Se", "2a", 0.6613, 0.4824, 0.4333], ["Se", "2a", 0.6739, 0.0709, 0.7794], ["O", "2a", 0.0034, 0.0781, 0.2282], ["O", "2a", 0.011, 0.2871, 0.5592], ["O", "2a", 0.168, 0.4784, 0.8323], ["O", "2a", 0.1828, 0.0144, 0.0538], ["O", "2a", 0.3327, 0.2156, 0.3279], ["O", "2a", 0.3552, 0.4212, 0.6647], ["O", "2a", 0.3595, 0.2133, 0.9899], ["O", "2a", 0.5305, 0.4727, 0.5034], ["O", "2a", 0.5879, 0.0995, 0.3288], ["O", "2a", 0.6775, 0.246, 0.964], ["O", "2a", 0.7669, 0.4157, 0.626], ["O", "2a", 0.8205, 0.0212, 0.3891], ["O", "2a", 0.9921, 0.287, 0.9028]], "relaxed_in": "r²SCAN", "starting_structure": "a calculated one from the Materials Project"}, "values": {"mean_charges_e": {"Nb": 2.92, "Se": 2.17, "O": -1.12}, "charges_of_unlike_sites_e": {"Se1": 2.24, "Se2": 2.23, "Se3": 2.11, "Se4": 2.11, "O1": -1.08, "O2": -1.14, "O3": -1.15, "O4": -1.15, "O5": -1.14, "O6": -1.09, "O7": -1.15, "O8": -1.13, "O9": -1.08, "O10": -1.04, "O11": -1.09, "O12": -1.13, "O13": -1.15}, "mean_basin_volumes_Å3": {"Nb": 9.2, "Se": 14.5, "O": 15.4}}, "ground_state": {"method": "r²SCAN", "program": "our DFT code", "energy_above_hull_meV_per_atom": 0, "magnetic_order": "none"}, "run_times": {"this_property": ["Our DFT code, r²SCAN single point with Bader charges (38 atoms, 72 k-points): 42 s on 16 vCPUs (AMD EPYC)."]}}